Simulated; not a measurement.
{"formula": "Cu2PuO2(PO4)2", "space_group": "C2/m", "property": "magnetic ground state among collinear orders", "method": {"name": "r²SCAN+U (U = 3 eV on Cu)", "program": "dft", "known_error": "It can choose the wrong order, or give one to a crystal that really has none, and on three antiferromagnets of divalent Cu in our tests, r²SCAN with a U made the strongest coupling 1.3 to 1.9 times the measured one."}, "notes": ["The moments are spins alone, and a site's is that within a sphere whose radius is about 0.4 of its atom's shortest bond.", "A label such as O1 counts that element's sites, in the structure's order.", "The values with spin–orbit coupling rest on a further run, with no atom moved and the spins started along c. All the others leave it out. A small change in an actinide's spin doesn't show that the coupling matters little.", "A partly filled 5f shell has several states in r²SCAN, and a calculation can end in one that is up to 0.1 eV per atom above the lowest, with another gap and another ranking of the magnetic orders.", "The moments on plutonium are the spins alone, without the orbital moment, which opposes the spin and is usually as large or larger. The real moments on plutonium, and their order, may be quite different, or they may vanish.", "r²SCAN puts the filled 5f levels of plutonium too high and the empty ones too low, so the real gap may be much wider than r²SCAN's, as it was by 1.5 to 2 eV in our tests of three dioxides."], "caution": "Some of these results are doubtful; see the notes after them.", "structure": {"cell": {"a": 14.091, "b": 5.763, "c": 5.035, "beta": 106.64}, "sites": [["Cu", "4e", 0.25, 0.25, 0], ["Pu", "2c", 0, 0, 0.5], ["P", "4i", 0.3491, 0, 0.5786], ["O", "4i", 0.0879, 0, 0.8297], ["O", "4i", 0.2799, 0, 0.2732], ["O", "4i", 0.2804, 0, 0.7734], ["O", "8j", 0.0898, 0.2803, 0.3687]], "relaxed_in": "r²SCAN+U (U = 3 eV on Cu)", "starting_structure": "a guess, made by putting other elements into another crystal's structure, and relaxing or resizing it with learned potentials"}, "values": {"magnetic_order": "antiferromagnetic", "kind_of_order_is_decided_in_this_method": true, "net_moment_μB_per_formula_unit": 0.0, "site_moments_μB": {"Cu": [0.74, -0.74], "Pu": [1.67, -1.67], "O1": [0.1, -0.1]}, "with_spin_orbit": {"sizes_of_spin_moments_μB": {"Cu": 0.74, "Pu": 1.54}}, "without_it_on_the_same_k_points": {"sizes_of_spin_moments_μB": {"Cu": 0.74, "Pu": 1.67}}, "list_of_orders": [{"order": "the ground state's order (spins opposed in all of the Cu–Cu pairs at 2.88 Å, half of the Cu–Pu pairs at 3.97 Å and all of the Cu–Cu pairs at 5.04 Å)", "energy_meV_per_magnetic_atom": -6.7}, {"order": "spins opposed in half of the Cu–Cu pairs at 2.88 Å, 1/4 of the Cu–Pu pairs at 3.97 Å and all of the Cu–Cu pairs at 5.04 Å", "energy_meV_per_magnetic_atom": -6.3}, {"order": "spins opposed in none of the Cu–Cu pairs at 2.88 Å, all of the Cu–Pu pairs at 3.97 Å and all of the Cu–Cu pairs at 5.04 Å", "energy_meV_per_magnetic_atom": -6.2}, {"order": "Cu opposed to Pu (spins opposed in none of the Cu–Cu pairs at 2.88 Å, all of the Cu–Pu pairs at 3.97 Å and none of the Cu–Cu pairs at 5.04 Å)", "energy_meV_per_magnetic_atom": -2.1}, {"order": "parallel spins", "energy_meV_per_magnetic_atom": 0}]}, "ground_state": {"method": "r²SCAN+U", "program": "dft", "energy_above_hull_meV_per_atom": 0}, "notes_on_the_results": {"notes": ["By their coarse meshes of k-points, the list's energies can be several meV off.", "Spins are opposed in all of the Cu–Cu pairs at 2.88 Å and in half of the Cu–Pu pairs at 3.97 Å.", "This is the lowest state found from 12 collinear starts. The list's distances and energies, per Cu or Pu atom, are from rougher runs with fewer k-points, on the structure relaxed from parallel spins. With the full k-points, and relaxed only where that promised a gain, this state lies 6.7 meV per Cu or Pu atom below parallel spins. Relaxing this order promised next to no gain, so its structure is the one to which the parallel start relaxed. The list leaves out further states, from −5.0 up.", "The electrons with a U may settle in several states, and this is the lowest that a search found in this cell."]}}